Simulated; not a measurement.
{"formula": "LaFeBN", "space_group": "P4/nmm", "property": "relaxed structure and formation energy", "method": {"name": "r²SCAN", "program": "dft", "known_error": "On magnetic metals in our tests, it missed measured formation enthalpies by 0.08 eV per atom and volumes by 2% on average. Its competing phases and elements may have used any of our builds. Put on one zero, their energies agreed within 0.13 meV per atom in nine of ten, but about one magnetic run in fifty ended in another state."}, "notes": ["A learned potential took the relaxation's first steps, and DFT finished it. No distortion of lower symmetry was looked for, except any that an order of spins or orbitals brings, so the crystal may be unstable against one.", "The hull is built from a list of measured and predicted phases of these elements, in the same method. Most of those were relaxed by a learned potential and then loosely by DFT, which in a few left the potential's cell as it was.", "In our tests the cohesive energies of 22 transition metals missed by 0.4 eV per atom on average, and a compound carries its elements' errors in proportion.", "The states at the Fermi level are averaged over about 0.1 eV.", "Our list of phases has no other structure of this formula, so none was compared.", "r²SCAN can give a metal moments that are too large, or that the real one lacks, and can choose the wrong order.", "r²SCAN puts the magnetic metals Cr, Fe and Co too low in energy beside many of their compounds, so this crystal's energy above the hull may be too high."], "values": {"formation_energy_eV_per_atom": -0.879, "energy_above_hull_meV_per_atom": 83, "cohesive_energy_eV_per_atom": 5.77, "band_gap_eV": 0.0, "states_at_fermi_level_per_eV_per_atom": 0.29, "unenhanced_sommerfeld_coefficient_mJ_per_K2_per_mol_of_atoms": 0.68, "density_g_per_cm3": 6.82, "volume_Å3_per_atom": 13.37, "magnetic_order": "antiferromagnetic", "kind_of_order_is_decided_in_this_method": true, "net_moment_μB_per_formula_unit": 0.0, "dimensions_of_bonding": 3, "is_polar": false, "nearest_neighbours_Å": {"B–N": 1.45, "Fe–B": 2.26, "La–N": 2.59}, "neighbours": {"La": "5 N (4 at 2.59 and 1 at 2.61 Å), 4 B at 2.89 Å, 4 Fe at 3.20 Å and 8 La (4 at 3.65 and 4 at 3.78 Å)", "Fe": "4 B at 2.26 Å, 4 Fe at 2.58 Å and 4 La at 3.20 Å [FeB₄ tetrahedron]", "B": "1 N at 1.45 Å and 4 Fe at 2.26 Å", "N": "1 B at 1.45 Å and 5 La (4 at 2.59 and 1 at 2.61 Å)"}, "lowest_mixture_of_other_formulas": [{"formula": "La5B2N6", "space_group": "C2/m", "share_of_atoms": 0.542, "formation_energy_eV_per_atom": -1.536, "structure_is_from": "the Materials Project"}, {"formula": "Fe", "share_of_atoms": 0.25}, {"formula": "LaB4", "space_group": "P4/mbm", "share_of_atoms": 0.208, "formation_energy_eV_per_atom": -0.623, "structure_is_from": "the Materials Project"}], "energy_above_that_mixture_meV_per_atom": 83}, "structure": {"origin_choice": 2, "cell": {"a": 3.652, "c": 8.02}, "sites": [["La", "2c", 0.25, 0.25, 0.3283], ["Fe", "2a", 0.75, 0.25, 0], ["B", "2c", 0.25, 0.25, 0.8348], ["N", "2c", 0.25, 0.25, 0.6539]], "relaxed_in": "r²SCAN", "before_relaxation": {"source": "a calculated one from the Alexandria database", "space_group": "P4/nmm", "origin_choice": 2, "cell": {"a": 3.651, "c": 7.947}, "sites": [["La", "2c", 0.25, 0.25, 0.3271], ["Fe", "2a", 0.75, 0.25, 0], ["B", "2c", 0.25, 0.25, 0.8407], ["N", "2c", 0.25, 0.25, 0.6556]]}}, "notes_on_the_results": {"notes": ["Through its 5 N, La shares edges with 8 La, and corners with 4 La (La–N–La 174°). That count leaves out Fe and B.", "The formation energy is relative to double hcp La, ferromagnetic bcc Fe, α-rhombohedral B and N₂ molecules.", "Its electrons could fill whole bands, but these overlap the next by at least 0.83 eV."]}, "run_times": {"relaxation_and_ground_state": ["The learned potential PET-OMat, first guess at the structure, which DFT may not use (8 atoms): 12 s on 4 vCPUs (AMD EPYC).", "r²SCAN single point, 11 runs (8 atoms): from 9 s (432 k-points, light settings) to 25 s (432 k-points, spin-polarised, light settings) on 4 vCPUs (AMD EPYC), summing to 3.1 min.", "r²SCAN single point, 13 runs (spin-polarised): from 8 s (16 atoms, 256 k-points, light settings) to 26 s (32 atoms, 128 k-points, light settings) on 16 vCPUs (AMD EPYC), summing to 2.9 min.", "r²SCAN relaxation, 4 runs (spin-polarised): from 12 s (8 atoms, 384 k-points, 6 steps) to 28 s (8 atoms, 384 k-points, 8 steps) on 16 vCPUs (AMD EPYC), summing to 76 s.", "r²SCAN single point with band energies (16 atoms, 392 k-points, bands at 123 k-points, spin-polarised): 27 s on 16 vCPUs (AMD EPYC).", "Together these used 86 vCPU-minutes."]}}